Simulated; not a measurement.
{"formula": "ZrTa2Mn9", "space_group": "R-3m", "property": "orbital make-up of the electronic states", "method": {"name": "r²SCAN, with Löwdin's projections of the states", "program": "our DFT code", "known_error": "In our tests on 61 crystals, our DFT code and VASP agreed within 0.05 eV on a centre and 1 point on a share nine times in ten, but another choice of orbitals often changes a share by 10 to 60% of itself, and typically moves a centre by 0.1 eV, or by 0.3 for an early metal's d and 0.7 for a metal's p."}, "notes": ["Our DFT code projects the states on free atoms' orbitals, made orthogonal by Löwdin's method, and our own script averages over energy, so counts and shares are approximate.", "A shell's centre is the mean energy of the middle 80% of its filled states, over all its element's atoms, and its marks are the means around their 10% and 90% points. Its count includes its share of the bonds, so a formally empty shell has one too.", "Energies are from the Fermi level, and states are counted down to −12 eV, or −17 for Zr 4d and Ta 5d. A shell may have gaps between its marks, so its centre is a mean and needn't be a level. Weight in a distant band can pull a mark far out, and the centre too.", "Densities of states are of both spins, and are converged to about 5%, except beside narrow peaks and in dips. Those at the Fermi level are averaged over about 0.1 eV, so beside a steep edge they take in its tail.", "The rest of the states lies in shells that aren't named, such as most elements' outer s, or in no orbital, as between the atoms. Most metals' empty p shells aren't projected on, so their neighbours' counts and shares take in part of that weight.", "These states are calculated without spin–orbit coupling, which would split Ta 5d.", "The remaining notes are on the crystal's structure and ground state.", "r²SCAN can give a metal moments that are too large, or that the real one lacks, and can choose the wrong order.", "r²SCAN's large moments on Mn made several metals' volumes over 5% too large in our tests."], "caution": "The crystal's structure or ground state is in some doubt; see the notes after the results.", "values": {"filled_shells": {"Zr 4d": {"electrons_per_atom": 3.3, "centre_eV": -2.02, "lower_mark_eV": -4.5, "upper_mark_eV": -0.5}, "Ta 5d": {"electrons_per_atom": 4.2, "centre_eV": -2.13, "lower_mark_eV": -4.5, "upper_mark_eV": -0.5}, "Mn 3d": {"electrons_per_atom": 5.7, "centre_eV": -2.91, "lower_mark_eV": -4.4, "upper_mark_eV": -0.9}}, "states_at_the_fermi_level_per_eV_per_atom": 0.6, "mean_states_per_eV_per_atom_in_ranges_from_the_fermi_level": {"−1.5 to 0 eV": 0.93, "−0.3 to 0 eV": 0.7, "0 to 0.3 eV": 0.69, "0 to 1.5 eV": 1.15}, "shares_at_the_fermi_level_percent": {"Mn 3d": 58, "Ta 5d": 21, "Zr 4d": 8, "the rest": 13}, "states_at_the_fermi_level_per_eV_per_atom_of_its_element": {"Zr 4d": 0.59, "Ta 5d": 0.77, "Mn 3d": 0.47}}, "structure": {"cell": {"a": 5.018, "c": 24.196}, "sites": [["Zr", "3a", 0, 0, 0], ["Ta", "6c", 0, 0, 0.1421], ["Mn", "3b", 0, 0, 0.5], ["Mn", "6c", 0, 0, 0.3369], ["Mn", "18h", 0.1617, 0.8383, 0.2469]], "relaxed_in": "r²SCAN", "starting_structure": "a calculated one from the Alexandria database"}, "ground_state": {"method": "r²SCAN", "program": "our DFT code", "energy_above_hull_meV_per_atom": 66, "magnetic_order": "antiferromagnetic"}, "notes_on_the_results": {"notes": ["Within 1.5 eV of the Fermi level the density of states, per eV and atom and averaged over about 0.1 eV, is highest (1.48) at +0.95 eV. Within 1.5 eV of the Fermi level it is lowest (0.57) at +0.05 eV.", "The remaining notes are on the crystal's structure and ground state.", "In its magnetic order, a distortion strains the crystal by up to 1.2% and shifts atoms by up to 0.08 Å, which is averaged out in the structure that is given."]}, "run_times": {"this_property": ["Our DFT code, r²SCAN single point with density of states (24 atoms, 256 k-points, 1,568-point k-mesh for the density of states, spin-polarised): 3.7 min on 16 vCPUs (AMD EPYC)."]}}